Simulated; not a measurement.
{"formula": "HfPdAl2", "space_group": "Cmcm", "property": "Bader charges", "method": {"name": "r²SCAN, with Bader's analysis of the density", "program": "our DFT code", "known_error": "In our tests on over 100 crystals, our DFT code's and VASP's mean charges of an element differed by 0.01 e in the median, and by about 0.3 e at most, in perchlorates, where our DFT code's match a calculation with all the electrons."}, "notes": ["A Bader charge is not an oxidation state: in a salt it's usually smaller, and in an alloy it also counts how the atoms share the space.", "Our own script averages the atoms' charges, and gives any maximum of the density on a bond between two like atoms of a non-metal or metalloid to those atoms.", "Electrons between the atoms, as in an electride, count as an atom's unless the density has a maximum there.", "The values leave out spin–orbit coupling."], "values": {"mean_charges_e": {"Hf": 1.42, "Pd": -3.18, "Al": 0.88}, "mean_basin_volumes_Å3": {"Hf": 15.7, "Pd": 28.4, "Al": 11.5}}, "structure": {"cell": {"a": 4.196, "b": 9.823, "c": 6.501}, "sites": [["Hf", "4c", 0, 0.0698, 0.25], ["Pd", "4c", 0, 0.7909, 0.25], ["Al", "8f", 0, 0.3683, 0.0488]], "relaxed_in": "r²SCAN", "starting_structure": "a calculated one from the Alexandria database"}, "ground_state": {"method": "r²SCAN", "program": "our DFT code", "energy_above_hull_meV_per_atom": 47, "magnetic_order": "none"}, "run_times": {"this_property": ["Our DFT code, r²SCAN single point with Bader charges (8 atoms, 750 k-points): 39 s on 4 vCPUs (Intel Xeon)."]}}